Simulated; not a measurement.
{"material": "amorphous Nb₀.₈Hf₀.₂O₁.₇₅N₀.₄₄ on GaN", "family": "amorphous insulators on GaN and silicon carbide", "design": {"channel": "GaN", "host": "Nb", "guest": "Hf", "share": 0.2, "nitrogen": 0.2}, "what": "one cell of amorphous Nb₀.₈Hf₀.₂O₁.₇₅N₀.₄₄", "formula": "Hf6Nb25N13O55", "method": "Quenched from the melt with the learned potential PET-MAD, which also gave the vibrations, and relaxed with its cell in r²SCAN (our DFT code). The gap with vibrations is from one snapshot, so its difference from the gap at rest is noisy. A gap is at Γ. It passes over one filled level for every 20 anions, and up to as many empty ones that are spread over fewer than ten atoms. The number of empty levels that are passed over is 0 in r²SCAN, 0 in HSE06, and in dielectric-dependent PBE0 0 at rest and 1 in the snapshot. So those four gaps may not all end on the same level. With no empty level passed over in each, and the same filled ones, the gaps would be 2.78, 3.59, 3.97 and 3.59 eV. Our DFT code is version 0.2.0, and VASP is version 6.6.1, in our patched build r10. PET-MAD gives forces in two ways, as the gradient of its energy and by a quicker direct prediction, which needn't agree with it. This cell was quenched with the gradient, and the glasses in the method's own check against measurements with the direct forces. The optical permittivity is from r²SCAN in VASP.", "check_against_measurements": {"summary": "Barriers for holes were compared with 18 photoemission values from three groups, mostly of simple oxides on GaN. A change of insulator within one group's values was 0.63 eV off, against 1.03 eV for predicting no change, but among the metal oxides alone it was hardly better than predicting no change. Barriers for electrons failed the same check (1.6 eV off, no better than no change), and oxynitrides, the interface's own dipole and the other properties are unchecked.", "properties": {"barrier for holes": {"bar": "missed, with an error in a change of 0.63 eV, where 0.5 was allowed and predicting no change gives 1.03", "least_change_taken_as_resolved": "0.65 eV"}}, "failed": {"barrier for electrons": "an error in a change of 1.63 eV, against a bar of 0.50 and 1.60 for predicting no change"}}, "known_limit": "Against 12 measured cases on GaN and SiC, ten of this method's conduction edges were within about 0.8 eV, as often high as low. MgO's was about 3 eV too low, and that of an oxide of Al and Ti 1.5 eV too high. So a change in the barrier for electrons between insulators was no better than predicting none.", "caveats": ["By our own rule, a cell is partly crystallised if its cations' strongest Bragg peak is over half a perfect crystal's. Glassy ones have 0.15 to 0.4 of it, and some lie between.", "The hybrid's gaps of these glasses can miss those of real films by about 2 eV either way. Silica's is 9.9 eV against a measured 8.9 (Afanas'ev and Stesmans, 2000), and MgO's barriers on GaN are 2.3 eV for holes and 0.1 for electrons, against a measured 1.2 and 2.8 (Supardan and colleagues, 2019)."], "quench_ps": 14.4, "partly_crystallised": false, "density_g_cm3": 4.985, "optical_permittivity_zz": 4.918, "gap_ev": {"r2scan": 2.776, "hse06": 3.586, "dielectric_dependent_pbe0": 3.974, "dielectric_dependent_pbe0_with_vibrations": 3.809}, "cations": {"Hf": {"anions_around": 5.833, "median_bond_angstrom": 2.087}, "Nb": {"anions_around": 5.36, "median_bond_angstrom": 1.954}}, "largest_force_left_ev_angstrom": 0.043, "structure_from_learned_potential": {"lattice_angstrom": [[11.443, 0.0, 0.0], [0.0, 11.443, 0.0], [0.0, 0.0, 11.443]], "sites_fractional": [["Hf", 0.5582, 0.0345, 0.0291], ["O", 0.0166, 0.7252, 0.4202], ["N", 0.9131, 0.3103, 0.5529], ["O", 0.6701, 0.4878, 0.6107], ["Nb", 0.2582, 0.0121, 0.1263], ["Nb", 0.248, 0.4529, 0.5859], ["Nb", 0.5212, 0.1636, 0.469], ["Nb", 0.1793, 0.7802, 0.4428], ["O", 0.016, 0.323, 0.1867], ["N", 0.1937, 0.3988, 0.9318], ["O", 0.2113, 0.0548, 0.6512], ["Nb", 0.9057, 0.1978, 0.6753], ["N", 0.6989, 0.6526, 0.0582], ["O", 0.6988, 0.3338, 0.0053], ["N", 0.9315, 0.4579, 0.9899], ["Nb", 0.0212, 0.0575, 0.4202], ["Nb", 0.5051, 0.7172, 0.4014], ["N", 0.7259, 0.8335, 0.867], ["Hf", 0.375, 0.0852, 0.6841], ["O", 0.506, 0.5521, 0.0057], ["O", 0.6252, 0.315, 0.4402], ["O", 0.1485, 0.4088, 0.7009], ["O", 0.5828, 0.6369, 0.794], ["O", 0.8111, 0.4777, 0.4152], ["O", 0.9615, 0.795, 0.7336], ["Hf", 0.421, 0.28, 0.198], ["O", 0.2668, 0.6144, 0.0611], ["O", 0.974, 0.9964, 0.8381], ["Nb", 0.6946, 0.3867, 0.3172], ["Nb", 0.0325, 0.4074, 0.8497], ["Hf", 0.0418, 0.6515, 0.6674], ["O", 0.7762, 0.3286, 0.7271], ["O", 0.924, 0.6939, 0.9521], ["O", 0.3606, 0.7158, 0.8784], ["Nb", 0.2683, 0.5634, 0.8953], ["Nb", 0.0071, 0.0514, 0.0049], ["O", 0.7621, 0.1136, 0.7066], ["Nb", 0.1304, 0.3403, 0.3005], ["O", 0.0556, 0.4904, 0.3455], ["N", 0.9898, 0.2578, 0.813], ["Nb", 0.5256, 0.5332, 0.6692], ["N", 0.5283, 0.1973, 0.6418], ["O", 0.7944, 0.4727, 0.1834], ["O", 0.5636, 0.3823, 0.8041], ["O", 0.3661, 0.519, 0.7751], ["Nb", 0.6419, 0.2201, 0.7564], ["Nb", 0.2712, 0.2499, 0.9484], ["O", 0.1816, 0.6024, 0.5539], ["O", 0.2668, 0.3784, 0.2299], ["N", 0.9795, 0.0634, 0.5837], ["O", 0.9391, 0.5062, 0.7369], ["O", 0.5173, 0.853, 0.9906], ["Nb", 0.576, 0.5846, 0.1751], ["O", 0.1936, 0.8955, 0.8275], ["O", 0.9181, 0.5937, 0.5509], ["Nb", 0.6137, 0.7308, 0.9267], ["Nb", 0.8354, 0.4455, 0.6033], ["O", 0.2459, 0.8484, 0.0441], ["O", 0.1882, 0.7108, 0.2785], ["O", 0.2802, 0.1776, 0.1363], ["O", 0.5947, 0.1345, 0.8907], ["N", 0.4486, 0.6845, 0.2254], ["O", 0.6286, 0.602, 0.3334], ["O", 0.5188, 0.1383, 0.1585], ["O", 0.4169, 0.0486, 0.5161], ["O", 0.583, 0.8435, 0.3965], ["Nb", 0.9383, 0.5914, 0.3674], ["O", 0.4188, 0.2359, 0.3683], ["Nb", 0.5536, 0.397, 0.9682], ["Hf", 0.8579, 0.324, 0.0948], ["O", 0.9221, 0.6576, 0.2138], ["Nb", 0.7453, 0.0824, 0.266], ["N", 0.556, 0.4159, 0.2019], ["Nb", 0.3379, 0.8744, 0.8901], ["O", 0.642, 0.078, 0.3954], ["N", 0.8883, 0.0334, 0.3288], ["O", 0.4274, 0.9479, 0.7715], ["Nb", 0.8632, 0.5932, 0.0711], ["O", 0.9224, 0.9102, 0.0305], ["O", 0.7006, 0.0001, 0.1298], ["Nb", 0.8871, 0.8392, 0.8832], ["O", 0.5112, 0.6546, 0.5617], ["O", 0.1062, 0.1847, 0.3612], ["O", 0.4156, 0.4382, 0.5801], ["N", 0.4205, 0.3096, 0.0105], ["O", 0.375, 0.0221, 0.9944], ["O", 0.1378, 0.806, 0.607], ["N", 0.7639, 0.2513, 0.2464], ["Hf", 0.0844, 0.9519, 0.6964], ["O", 0.1369, 0.9333, 0.4075], ["O", 0.1324, 0.6122, 0.822], ["Nb", 0.2963, 0.7373, 0.1662], ["O", 0.3263, 0.212, 0.8035], ["O", 0.3418, 0.7664, 0.441], ["O", 0.8961, 0.1582, 0.0418], ["O", 0.2017, 0.3646, 0.4643], ["O", 0.3268, 0.9171, 0.233], ["O", 0.1552, 0.119, 0.9584], ["O", 0.0938, 0.0114, 0.1469]]}, "structure_after_r2scan": {"lattice_angstrom": [[11.267, 0.009, -0.134], [0.009, 11.526, -0.023], [-0.134, -0.023, 11.432]], "sites_fractional": [["Hf", 0.5599, 0.0423, 0.0322], ["O", 0.011, 0.7286, 0.4186], ["N", 0.9147, 0.3117, 0.5542], ["O", 0.6739, 0.4823, 0.6095], ["Nb", 0.2535, 0.0185, 0.1224], ["Nb", 0.2533, 0.462, 0.5914], ["Nb", 0.5204, 0.1624, 0.4684], ["Nb", 0.1802, 0.7779, 0.4434], ["O", 0.0141, 0.3217, 0.1946], ["N", 0.2016, 0.4055, 0.9287], ["O", 0.2146, 0.0417, 0.6501], ["Nb", 0.9133, 0.2009, 0.6773], ["N", 0.68, 0.6435, 0.0474], ["O", 0.6961, 0.3267, 0.0029], ["N", 0.9294, 0.4562, 0.9942], ["Nb", 0.0289, 0.0612, 0.4257], ["Nb", 0.5078, 0.7096, 0.4005], ["N", 0.7172, 0.8251, 0.856], ["Hf", 0.378, 0.0842, 0.6818], ["O", 0.4719, 0.5337, 0.005], ["O", 0.6196, 0.318, 0.4349], ["O", 0.1313, 0.455, 0.6993], ["O", 0.5849, 0.6242, 0.7951], ["O", 0.8123, 0.4817, 0.4136], ["O", 0.9634, 0.7834, 0.7367], ["Hf", 0.4171, 0.2759, 0.1992], ["O", 0.2627, 0.6307, 0.0601], ["O", 0.9726, 0.9886, 0.8347], ["Nb", 0.691, 0.3911, 0.3168], ["Nb", 0.0314, 0.4152, 0.8542], ["Hf", 0.058, 0.6425, 0.675], ["O", 0.7839, 0.33, 0.7341], ["O", 0.9198, 0.693, 0.9562], ["O", 0.3973, 0.7238, 0.8883], ["Nb", 0.2822, 0.5639, 0.9049], ["Nb", 0.9989, 0.0487, 0.9997], ["O", 0.7713, 0.115, 0.7125], ["Nb", 0.1329, 0.3415, 0.3077], ["O", 0.0616, 0.4954, 0.3431], ["N", 0.0086, 0.2634, 0.8127], ["Nb", 0.5278, 0.5256, 0.6704], ["N", 0.536, 0.1949, 0.6411], ["O", 0.7827, 0.4724, 0.1763], ["O", 0.5605, 0.381, 0.8023], ["O", 0.3617, 0.5299, 0.7625], ["Nb", 0.6496, 0.2207, 0.7594], ["Nb", 0.2649, 0.2452, 0.9397], ["O", 0.1994, 0.6095, 0.5433], ["O", 0.2673, 0.3813, 0.2352], ["N", 0.9841, 0.0678, 0.5881], ["O", 0.9291, 0.5177, 0.7512], ["O", 0.5241, 0.8685, 0.9982], ["Nb", 0.5652, 0.578, 0.166], ["O", 0.2007, 0.8851, 0.8224], ["O", 0.9411, 0.5792, 0.5519], ["Nb", 0.5984, 0.7338, 0.9205], ["Nb", 0.8415, 0.4467, 0.6078], ["O", 0.2456, 0.8568, 0.0405], ["O", 0.1801, 0.7166, 0.2768], ["O", 0.2698, 0.1831, 0.1328], ["O", 0.598, 0.1353, 0.8903], ["N", 0.4462, 0.6867, 0.2201], ["O", 0.6202, 0.5876, 0.3275], ["O", 0.5153, 0.1332, 0.1704], ["O", 0.416, 0.0486, 0.5144], ["O", 0.5995, 0.8264, 0.4024], ["Nb", 0.9402, 0.5924, 0.3675], ["O", 0.4117, 0.2335, 0.3684], ["Nb", 0.5464, 0.3871, 0.9678], ["Hf", 0.8559, 0.3226, 0.0988], ["O", 0.9141, 0.6526, 0.2112], ["Nb", 0.7448, 0.0882, 0.2708], ["N", 0.5494, 0.41, 0.1916], ["Nb", 0.3464, 0.8788, 0.894], ["O", 0.6425, 0.0754, 0.4002], ["N", 0.8923, 0.0408, 0.3328], ["O", 0.4321, 0.9513, 0.7737], ["Nb", 0.8549, 0.5907, 0.0678], ["O", 0.9119, 0.911, 0.0243], ["O", 0.7072, 0.0095, 0.1312], ["Nb", 0.8814, 0.832, 0.8774], ["O", 0.5071, 0.6419, 0.557], ["O", 0.1163, 0.185, 0.3658], ["O", 0.4174, 0.4238, 0.5826], ["N", 0.4206, 0.2882, 0.0039], ["O", 0.3726, 0.0311, 0.9915], ["O", 0.1358, 0.7987, 0.6075], ["N", 0.7635, 0.2549, 0.249], ["Hf", 0.0841, 0.9434, 0.6967], ["O", 0.1361, 0.9316, 0.413], ["O", 0.1487, 0.6294, 0.8379], ["Nb", 0.2927, 0.75, 0.1707], ["O", 0.3161, 0.2138, 0.7928], ["O", 0.3454, 0.7722, 0.4324], ["O", 0.8935, 0.1626, 0.0319], ["O", 0.1961, 0.3682, 0.4769], ["O", 0.3232, 0.9231, 0.2319], ["O", 0.1536, 0.1088, 0.9552], ["O", 0.0882, 0.0112, 0.1438]]}, "run_times": ["r²SCAN and HSE06 on the channel's crystal in our DFT code (4 atoms): 11 s on 16 vCPUs (Intel Xeon).", "melt and quench of the insulator on the channel with PET-MAD, 10 runs (284 atoms): 908 to 1,603 s each on 16 vCPUs (AMD EPYC).", "r²SCAN relaxation of the stack in our DFT code, 10 runs (374 atoms): 528 to 2,348 s each on 16 vCPUs (Intel Xeon).", "melt, quench and vibrations of the glass with PET-MAD, on its energy's gradient, 6 runs (99 atoms): 1,814 to 4,897 s each on 4 vCPUs (AMD EPYC, Intel Xeon).", "r²SCAN relaxation of the glass in our DFT code, 6 runs (99 atoms): 146 to 607 s each on 16 vCPUs (AMD EPYC, Intel Xeon).", "levels of the glass in our DFT code, once with HSE06 and twice with dielectric-dependent PBE0, 6 runs (99 atoms): 268 to 704 s each on 16 vCPUs (AMD EPYC, Intel Xeon)."]}